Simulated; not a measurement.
{"series": "Ti adatoms on Ti(0001), under strain", "what_changes": "the biaxial strain", "about": "These values are gathered from the members' own records, and the series may have further members that aren't given here. A pair of members is compared in the methods that have both. The methods disagree on it if two put it in opposite orders, each by more than any stated margin, and it's otherwise too close to tell if one is within that margin. Signs are counted likewise. A percentage is null where the mean size is within the margin. Agreement between methods doesn't show that they're right.", "quantities": [{"quantity": "barrier for hopping, in the easiest direction, in eV", "methods_and_checks": [{"for": ["3% of biaxial compression", "1.5% of biaxial compression", "1.5% of biaxial tension", "3% of biaxial tension"], "about": "Plane-wave PAW in the DFT code. Sites and paths were searched on a learned potential that was corrected to each member's first method, and were converged in every semilocal one, while any hybrid's values are single points. A barrier for hopping is the highest saddle on the lowest route that was found from the adatom's lowest site to a copy of it, less that site's energy. On flat faces, mostly of metals, r²SCAN+rVV10's barriers have a median error of 26% against 87 measurements, which misses our mark of 20%. No strained, capped, alloyed or partly covered metal was among them."}, {"for": ["no strain"], "about": "Plane-wave PAW in the DFT code. Sites and paths were searched on a learned potential that was corrected to each member's first method, and were converged in every semilocal one, while any hybrid's values are single points. A barrier for hopping is the highest saddle on the lowest route that was found from the adatom's lowest site to a copy of it, less that site's energy. On flat faces, mostly of metals, r²SCAN+rVV10's barriers have a median error of 26% against 87 measurements, which misses our mark of 20%."}], "members": [{"member": "3% of biaxial compression", "note": "Its own record lists a doubt.", "PBEsol": 0.013, "r²SCAN+rVV10": 0.233, "RPBE": 0.127}, {"member": "1.5% of biaxial compression", "note": "Its own record lists a doubt.", "PBEsol": 0.096, "r²SCAN+rVV10": 0.251, "RPBE": 0.1}, {"member": "no strain", "note": "Its own record lists a doubt.", "PBEsol": 0.104, "r²SCAN+rVV10": 0.262, "RPBE": 0.081}, {"member": "1.5% of biaxial tension", "PBEsol": 0.093, "r²SCAN+rVV10": 0.252, "RPBE": 0.064}, {"member": "3% of biaxial tension", "PBEsol": 0.069, "r²SCAN+rVV10": 0.236, "RPBE": 0.048}], "agreement": {"margin": 0.02, "all methods": {"on_each_member's_sign": {"agree": 4, "disagree": 0, "too_close_to_tell": 1}, "on_each_pair's_order": {"agree": 1, "disagree": 4, "too_close_to_tell": 5}}, "r²SCAN+rVV10 against PBEsol": {"on_each_member's_sign": {"agree": 4, "disagree": 0, "too_close_to_tell": 1}, "on_each_pair's_order": {"agree": 2, "disagree": 0, "too_close_to_tell": 8}, "mean_difference": 0.172, "mean_absolute_difference_as_percent_of_the_mean_size": 229.1, "mean_absolute_difference_in_changes_between_members_as_percent_of_their_mean_size": 66.5}, "RPBE against PBEsol": {"on_each_member's_sign": {"agree": 4, "disagree": 0, "too_close_to_tell": 1}, "on_each_pair's_order": {"agree": 2, "disagree": 4, "too_close_to_tell": 4}, "mean_difference": 0.009, "mean_absolute_difference_as_percent_of_the_mean_size": 50.9, "mean_absolute_difference_in_changes_between_members_as_percent_of_their_mean_size": 149.8}}}, {"quantity": "adsorption energy, in eV", "methods_and_checks": ["Plane-wave PAW in the DFT code. Sites and paths were searched on a learned potential that was corrected to each member's first method, and were converged in every semilocal one, while any hybrid's values are single points. An adsorption energy is from the clean slab and the free atom, and is negative where the atom binds. Against 26 measured adsorption energies of metal atoms, nearly all on metals, r²SCAN+rVV10's median error is 26% (0.53 eV; always guessing the measured median gives 15%), and it binds too strongly in 21. That misses our mark of 10%."], "members": [{"member": "3% of biaxial compression", "note": "Its own record lists a doubt.", "PBEsol": -5.29, "r²SCAN+rVV10": -4.435, "RPBE": -4.3}, {"member": "1.5% of biaxial compression", "note": "Its own record lists a doubt.", "PBEsol": -5.19, "r²SCAN+rVV10": -4.314, "RPBE": -4.199}, {"member": "no strain", "note": "Its own record lists a doubt.", "PBEsol": -5.085, "r²SCAN+rVV10": -4.198, "RPBE": -4.108}, {"member": "1.5% of biaxial tension", "PBEsol": -5.002, "r²SCAN+rVV10": -4.088, "RPBE": -4.02}, {"member": "3% of biaxial tension", "PBEsol": -4.919, "r²SCAN+rVV10": -3.995, "RPBE": -3.947}], "agreement": {"margin": 0.02, "all methods": {"on_each_member's_sign": {"agree": 5, "disagree": 0}, "on_each_pair's_order": {"agree": 10, "disagree": 0}}, "r²SCAN+rVV10 against PBEsol": {"on_each_member's_sign": {"agree": 5, "disagree": 0}, "on_each_pair's_order": {"agree": 10, "disagree": 0}, "mean_difference": 0.891, "mean_absolute_difference_as_percent_of_the_mean_size": 17.5, "mean_absolute_difference_in_changes_between_members_as_percent_of_their_mean_size": 18.9}, "RPBE against PBEsol": {"on_each_member's_sign": {"agree": 5, "disagree": 0}, "on_each_pair's_order": {"agree": 10, "disagree": 0}, "mean_difference": 0.982, "mean_absolute_difference_as_percent_of_the_mean_size": 19.3, "mean_absolute_difference_in_changes_between_members_as_percent_of_their_mean_size": 5.5}}}]}